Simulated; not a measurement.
{"formula": "CsRbCd2F6", "space_group": "P4/mmm", "property": "electric field gradients and quadrupole couplings", "method": {"name": "r²SCAN", "program": "dft", "known_error": "In our tests on 74 crystals, 83 quadrupole couplings of various elements lay typically 10% from the measured ones, and within 25% four times in five, though small ones can be far off."}, "notes": ["The gradients are for atoms at rest. Vzz is the tensor's principal value of largest size. A coupling is the size of eQVzz/h, for the isotope's tabulated quadrupole moment Q (Stone, IAEA, INDC(NDS)-0833, 2021). A site's number counts its element's sites in the structure's order.", "The remaining notes are on the crystal's structure and ground state.", "The gap of a halide in r²SCAN is typically 25 to 35% too narrow, by our tests."], "values": {"sites": {"Cs": {"Vzz_1e21_V_per_m2": -0.119, "asymmetry": 0.0, "isotope": "133Cs", "quadrupole_coupling_size_MHz": 0.0099, "highest_NQR_line_MHz": 0.0021}, "Rb": {"Vzz_1e21_V_per_m2": 0.114, "asymmetry": 0.0, "Vzz_axis": "along c", "isotope": "87Rb", "quadrupole_coupling_size_MHz": 0.369, "highest_NQR_line_MHz": 0.184}, "Cd": {"Vzz_1e21_V_per_m2": -0.061, "asymmetry": 0.0}, "F1": {"Vzz_1e21_V_per_m2": 8.52, "asymmetry": 0.0}, "F2": {"Vzz_1e21_V_per_m2": 8.2, "asymmetry": 0.0}, "F3": {"Vzz_1e21_V_per_m2": 8.31, "asymmetry": 0.0}}}, "structure": {"cell": {"a": 4.445, "c": 8.887}, "sites": [["Cs", "1a", 0, 0, 0], ["Rb", "1b", 0, 0, 0.5], ["Cd", "2h", 0.5, 0.5, 0.252], ["F", "1c", 0.5, 0.5, 0], ["F", "1d", 0.5, 0.5, 0.5], ["F", "4i", 0, 0.5, 0.257]], "relaxed_in": "r²SCAN", "starting_structure": "a calculated one, made by putting other elements into a structure from the Materials Project or the Crystallography Open Database and relaxing it with the learned potential PET-OMat"}, "ground_state": {"method": "r²SCAN", "program": "dft", "energy_above_hull_meV_per_atom": 0, "magnetic_order": "none"}, "run_times": {"this_property": ["r²SCAN single point with electric field gradients (10 atoms, 216 k-points): 10 s on 4 vCPUs (Intel Xeon)."]}}